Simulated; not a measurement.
{"formula": "LaScAu2", "space_group": "P4/mmm", "property": "plasma frequency and Fermi velocity", "method": {"name": "r²SCAN", "program": "The DFT code and BoltzTraP2 26.3.1", "known_error": "In our tests on 28 metals, its plasma frequencies missed the measured ones by 13% in the median and were mostly too high, most of all in the magnets Fe and FeSn, at 1.7 and 2.6 times the measured."}, "notes": ["BoltzTraP2 interpolated the bands from 525 irreducible k-points. The sums over the Fermi surface are at 300 K, without spin–orbit coupling. The plasma frequency is Drude's, unscreened. All electrons are taken to have one mean free path λ, which isn't calculated. Correlations that make electrons heavier are left out."], "values": {"plasma_frequency_eV": 4.94, "rms_fermi_velocity_1e5_m_per_s": 5.8, "resistivity_times_mean_free_path_1e-16_ohm_m2": 12.3, "lowest_plasma_frequency_eV": 3.44, "highest_plasma_frequency_eV": 5.54, "resistivity_times_mean_free_path_along_best_axis_1e-16_ohm_m2": 9.94, "resistivity_times_mean_free_path_along_worst_axis_1e-16_ohm_m2": 23.4}, "structure": {"cell": {"a": 3.462, "c": 7.523}, "sites": [["La", "1a", 0, 0, 0], ["Sc", "1b", 0, 0, 0.5], ["Au", "2h", 0.5, 0.5, 0.2966]], "relaxed_in": "r²SCAN", "starting_structure": "a calculated one from the Alexandria database"}, "ground_state": {"method": "r²SCAN", "program": "dft", "energy_above_hull_meV_per_atom": 42, "magnetic_order": "none"}, "notes_on_the_results": {"notes": ["The plasma frequency is 5.54 eV in the ab plane and 3.44 along c, with a root mean square of 4.94. On their own k-mesh, these sums have 0.63 states per eV and atom at the Fermi level.", "The resistivity times λ is 9.94 × 10⁻¹⁶ Ω m² in the ab plane and 23.4 along c, with a harmonic mean of 12.3."]}, "run_times": {"this_property": ["r²SCAN single point with band energies, 5 runs (4 atoms, 486 k-points): from 11 s (bands at 90 k-points) to 21 s (bands at 320 k-points) on 4 vCPUs (AMD EPYC), summing to 85 s.", "BoltzTraP2, band interpolation and Boltzmann transport, 3 runs (4 atoms, 5 bands): from 8 s (90 irreducible k-points) to 10 s (525 irreducible k-points) on 4 vCPUs (AMD EPYC), summing to 27 s.", "Together these used 7.5 vCPU-minutes."]}}